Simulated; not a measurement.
{"formula": "SrS3", "space_group": "P-42_1m", "property": "lattice thermal conductivity", "of": {"temperature_K": 300}, "method": {"name": "the phonons' Boltzmann equation with three-phonon, four-phonon and isotope scattering, and wave-like tunnelling between branches, on forces from r²SCAN", "program": "The DFT code, phono3py 4.13 and FourPhonon 1.3, with our own scripts for the force constants", "known_error": "In our test of r²SCAN near 300 K on 7 crystals with such strongly damped phonons, it was typically a factor of 1.4 from the measured value, and mostly too low."}, "notes": ["The conductivity is a mean over directions, for the perfect lattice as it is at 0 K, whether or not that survives to this temperature.", "The force constants were fitted to the forces in 140 randomly displaced supercells, with Born charges found by perturbation theory with r²SCAN.", "The strongest bonds set the cubic forces' share, which says little of a loosely held atom.", "The carriers' medians are weighted by the heat that each mode carries, and that of the free path needn't be the product of the other two. These medians follow whichever modes still carry the heat, so more scattering can raise them.", "Branches are counted from the lowest at each wavevector.", "The phonons' mesh has 1,377 wavevectors, and a listed mode's share of the heat is that of all its equivalent wavevectors together. The modes nearest Γ also stand for the longer waves that the mesh misses, so their shares, and those of the lowest frequencies, depend on the mesh.", "Tunnelling between branches is in the conductivity, and is left out of the shares of the heat and of the medians.", "The grains' walls are taken to scatter every phonon.", "An element's sites are numbered in the order in which the structure lists them.", "Wavevectors q are in the reciprocal axes of the conventional cell.", "The remaining notes are on the crystal's structure and ground state.", "The gap in r²SCAN is typically 20 to 30% too narrow, by our tests."], "caution": "Some of these results are doubtful; see the notes after them.", "values": {"conductivity_W_per_m_K": 1.5, "conductivity_by_axis_W_per_m_K": {"a": 1.5, "b": 1.5, "c": 1.4}, "isotopically_pure_conductivity_W_per_m_K": 1.5, "conductivity_in_100_nm_grains_W_per_m_K": 1.2, "frequency_below_which_heat_is_carried_in_100_nm_grains_cm-1": {"50%": 58, "90%": 116}, "percent_of_heat_by_the_lowest_three_branches_in_100_nm_grains": 70, "lattice_thermal_diffusivity_mm2_per_s": 0.9, "isochoric_heat_capacity_MJ_per_m3_K": 1.67, "heat_carriers": {"median_free_path_nm": 14, "median_speed_km_per_s": 2.6, "median_lifetime_ps": 4.6, "percent_of_heat_capacity_that_carries_half_the_heat": 0.84}, "frequency_below_which_heat_is_carried_cm-1": {"50%": 50, "90%": 111}, "percent_of_heat_by_frequency_cm-1": {"0 to 20": 6, "20 to 40": 32, "40 to 60": 21, "60 to 80": 17, "80 to 100": 8, "100 to 120": 8, "120 to 140": 3, "over 140": 3}, "percent_of_heat_by_branch": {"1": 21, "2": 22, "3": 33, "4": 4, "5": 5, "6": 2, "7 to 24": 13}, "modes_that_carry_the_most_heat": [{"branch": 3, "at": "q = (1/9, 0, 0)", "equivalent_wavevectors": 4, "frequency_cm-1": 26, "speed_km_per_s": 4.6, "lifetime_ps": 38, "percent_of_heat": 7.5}, {"branch": 1, "at": "q = (1/9, 0, 1/17)", "equivalent_wavevectors": 8, "frequency_cm-1": 20, "speed_km_per_s": 2.7, "lifetime_ps": 29, "percent_of_heat": 3.4}, {"branch": 3, "at": "q = (0, 0, 1/17)", "equivalent_wavevectors": 2, "frequency_cm-1": 23, "speed_km_per_s": 4.7, "lifetime_ps": 32, "percent_of_heat": 2.9}, {"branch": 3, "at": "q = (1/9, 0, 1/17)", "equivalent_wavevectors": 8, "frequency_cm-1": 34, "speed_km_per_s": 4.4, "lifetime_ps": 9.7, "percent_of_heat": 2.8}, {"branch": 3, "at": "q = (1/9, 1/9, 0)", "equivalent_wavevectors": 4, "frequency_cm-1": 42, "speed_km_per_s": 5.3, "lifetime_ps": 12, "percent_of_heat": 2.6}, {"branch": 2, "at": "q = (1/9, 0, 0)", "equivalent_wavevectors": 4, "frequency_cm-1": 20, "speed_km_per_s": 3.5, "lifetime_ps": 20, "percent_of_heat": 2.4}, {"branch": 3, "at": "q = (2/9, 1/9, 1/17)", "equivalent_wavevectors": 16, "frequency_cm-1": 65, "speed_km_per_s": 4.5, "lifetime_ps": 4.7, "percent_of_heat": 2.1}, {"branch": 2, "at": "q = (1/9, 0, 1/17)", "equivalent_wavevectors": 8, "frequency_cm-1": 24, "speed_km_per_s": 3.2, "lifetime_ps": 13, "percent_of_heat": 2.1}], "heat_capacity_weighted_anharmonic_linewidth_percent_of_frequency": 4.2, "cubic_forces_at_classical_thermal_displacements_percent_of_harmonic": 20, "four_phonon_percent_of_heat_carrying_phonons_scattering": 10, "tunnelling_percent_of_conductivity": 10}, "structure": {"cell": {"a": 6.752, "c": 3.961}, "sites": [["Sr", "2a", 0, 0, 0], ["S", "2c", 0, 0.5, 0.1936], ["S", "4e", 0.1846, 0.6846, 0.4734]], "relaxed_in": "r²SCAN", "starting_structure": "a calculated one from the Materials Cloud three-dimensional crystals database, as copied in the data set Massive Atomic Diversity"}, "ground_state": {"method": "r²SCAN", "program": "dft", "energy_above_hull_meV_per_atom": 40, "magnetic_order": "none"}, "notes_on_the_results": {"notes": ["The conductivity would be 10% higher without four-phonon scattering, and unchanged in the relaxation-time approximation.", "Our own correction for the longest sound waves, which phono3py's mesh samples poorly, gives 11% of the conductivity.", "Tunnelling isn't calculated again for the mean values without four-phonon scattering, with one isotope of each element and in grains, but is held at 0.14 W/(m K).", "By the fitted force constants, the lowest optical mode at Γ is 79 cm⁻¹, moving the atoms mostly along c, with 96% of its kinetic energy on Sr; and the lowest mode of the waves that double the cell, at M, is 46 cm⁻¹, moving the atoms mostly perpendicular to c, with 87% of its kinetic energy on Sr and 13% on S (13% on S2).", "At 300 K its phonons are strongly damped. Heat then also shifts their frequencies, which is left out, and can change the value by a third or more.", "A separate calculation of its harmonic spectrum, by frozen waves, found no imaginary mode at its own wavevectors.", "The remaining notes are on the crystal's structure and ground state.", "Another structure of this formula, one from the Materials Project in space group Aea2, lies 7 meV per atom below the crystal."]}, "run_times": {"this_property": ["Drawing of randomly displaced supercells: 1 s on 4 vCPUs (Intel Xeon).", "r²SCAN single point, 80 runs: from 8 s (40 atoms, 2×2×2 k-mesh) to 19 s (40 atoms, 18 k-points) on 16 vCPUs (AMD EPYC), summing to 15 min.", "r²SCAN single point, 64 runs: from 14 s (32 atoms, 2×2×2 k-mesh) to 34 s (32 atoms, 12 k-points) on 4 vCPUs (AMD EPYC), summing to 22 min.", "r²SCAN DFPT permittivity and Born charges with their ground state (8 atoms, 80 k-points, further k-points of its own for the field's response): 26 s on 4 vCPUs (AMD EPYC).", "phono3py and FourPhonon, phonon Boltzmann transport with three-phonon scattering and randomly sampled four-phonon processes, after a fit of force constants to given forces (8 atoms, 1,377 three-phonon q-points): 2.8 min on 16 vCPUs (Intel Xeon).", "Together these used 6.3 vCPU-hours."]}}